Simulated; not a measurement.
{"formula": "Ti2Fe3Sn", "space_group": "P6_3/mmc", "property": "Mössbauer parameters", "of": {"nucleus": "119Sn"}, "method": {"name": "r²SCAN", "program": "dft", "known_error": "In our tests its isomer shifts missed 27 measured ones by 0.12 mm/s on average, and its splittings were typically a quarter off, and too large for tin(II)."}, "notes": ["The parameters are for atoms at rest. Velocities are for the γ ray of 23.87 keV. The splitting has the sign of eQVzz, for the excited level's tabulated quadrupole moment Q of −132 mb (Stone, IAEA, INDC(NDS)-0833, 2021).", "The hyperfine field rests on the calculated magnetic order, leaves out its orbital and dipolar parts, and isn't given as a value. At Sb in Pd₂MnSb it was 15% too large (Phys. Rev. C 13, OSTI 7362589).", "The isomer shift is against CaSnO₃ or SnO₂, from the density at the nucleus by a straight line that is fitted to the measured shifts of 27 sites. How well it ranks similar crystals hasn't been tested.", "Spin–orbit coupling is left out, which can move the gradients at and beside Sn. In our tests it moved some heavy elements' by next to nothing, and Bi's in Bi₂Se₃ by over half.", "The gradients are those of the magnetic state, whose order, uneven filling of the orbitals or slight distortion can give a site a gradient or an asymmetry that the structure's symmetry forbids.", "The remaining notes are on the crystal's structure and ground state.", "r²SCAN puts the magnetic metals Cr, Fe and Co too low in energy beside many of their compounds, so one that has been made can seem unstable, most of all where that element is among its competing phases.", "r²SCAN can give a metal moments that are too large, or that the real one lacks, and can choose the wrong order."], "values": {"sites": {"Sn": {"isomer_shift_mm_per_s": 1.47, "quadrupole_splitting_mm_per_s": 0.62, "Vzz_1e21_V_per_m2": -7.42, "asymmetry": 0, "Vzz_axis": "along c", "contact_hyperfine_field_T": null}}}, "structure": {"cell": {"a": 4.953, "c": 8.426}, "sites": [["Ti", "4f", "1/3", "2/3", 0.0696], ["Fe", "6h", 0.8246, 0.6492, 0.25], ["Sn", "2a", 0, 0, 0]], "relaxed_in": "r²SCAN", "starting_structure": "a guess, made by putting other elements into a known structure and scaling its cell"}, "ground_state": {"method": "r²SCAN", "program": "dft", "energy_above_hull_meV_per_atom": 55, "magnetic_order": "ferrimagnetic"}, "notes_on_the_results": {"notes": ["At Sn the calculation gives a contact hyperfine field of +10.0 T, counted as positive along the crystal's net spin moment.", "By Löwdin's projections, Sn's valence shell holds 1.40 s and 3.54 p electrons, of which the p orbital along the axis of Vzz holds 1.20 electrons, and the two across it 1.17 each on average. These counts move charge from anions to cations, so they compare only between sites with like neighbours, and to about 0.03 electron. In our tests an imbalance of under 0.2 electron followed the gradient poorly. In a few test crystals an s electron was worth about +3.6 mm/s of shift, and a p electron −0.4."]}, "run_times": {"this_property": ["r²SCAN single point with electric field gradients, 2 runs (12 atoms, spin-polarised): 22 s (600 k-points) and 26 s (1,352 k-points) on 16 vCPUs (AMD EPYC).", "r²SCAN single point (12 atoms, 600 k-points, spin-polarised): 27 s on 16 vCPUs (AMD EPYC).", "Together these used 20 vCPU-minutes."]}}